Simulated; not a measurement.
{"material": "ScGa₃ on 3C-SiC(110)", "family": "contacts to silicon carbide", "design": {"semiconductor": "3C-SiC", "face": "(110)", "contact": "ScGa3"}, "name": "ScGa₃ on 3C-SiC(110)", "semiconductor": "3C-SiC", "semiconductor_face": "(110)", "contact": "ScGa3", "contact_structure": "relaxed from COD 1523115", "contact_space_group": "Pm-3m", "spin": "none, so any magnetic order is left out", "terminating_element": null, "segregated_element": null, "method": "Periodic cells of alternating semiconductor and contact, each with two interfaces and its own orientation of the contact, which takes the strain. The learned potential PET-MAD chose each cell's endings and arrangement. Our DFT code then relaxed all but the semiconductor's middle in r²SCAN (PAW, 480 eV). A barrier joins r²SCAN's Fermi level to the bulk's HSE06 band edges through the electrostatic potential in that middle, with spin–orbit coupling in the valence edge. It and the interface energy are means of the cell's two interfaces. The interface energy is against the bulk semiconductor and the strained contact, whose strain energy is the learned potential's, at the chemical potentials given, which are in the middle of any range that is left free, and against the pure element for any added atoms. That with no reservoir has each cell at the potentials that favour it least, of those that the two crystals allow. A relaxation has settled once its forces are under 0.12 eV/Å and the next step promises under 0.03 eV, or once they are under 0.35 eV/Å and two steps have gained under 0.03 eV.", "check_against_measurements": {"summary": "This method failed its comparison with measurements on such contacts. Against 8 published barriers of cleanly laid or reacted contacts on bare 6H-SiC, it was 0.39 eV off (root mean square), and 0.18 eV too high on average. Seven more, on oxygen-covered 3C-SiC, were 0.71 eV too low. Over all 15, the difference between two contacts was 0.51 eV off, which is worse than the 0.41 eV of predicting none, and had the right sign in only 12 of 23 pairs that differ by 0.2 eV or more. Most compounds, and interface energies, are unchecked. The calculated gaps are 0.11 to 0.14 eV under the measured ones in Hara's thesis (Kyoto University). So these values are this method's, and aren't known to be a real contact's.", "properties": {}}, "notes": ["every interface is clean and at 0 K; the search lets the outer 3 to 4 Å of each crystal mix, which for a reactive metal can take up most or all of the contact, as that may be only 11 Å thick", "the search is short and can miss the lowest arrangement, and the barriers have no image lowering or band bending", "the k-mesh is shifted to leave out the zone's centre, so states at a band's very edge aren't sampled; a negative barrier means that the Fermi level lies in the band, and its size is rough", "VASP supplied the band edges' small steps from the k-mesh to the true extrema, and the spin–orbit shift"], "electron_barrier_eV": 0.64, "hole_barrier_eV": 1.59, "hse06_band_gap_eV": 2.22, "interface_energy_J_per_m2": 1.8, "interface_energy_with_no_reservoir_J_per_m2": 2.06, "values_are": "means over the cells", "cells_without_a_result": 0, "barrier_standard_error_eV": 0.19, "barrier_standard_error_is": "from the 0.27 eV by which such a contact's cells usually scatter", "chemical_potentials_against_the_elements_eV": {"Si": -0.36, "C": -0.36, "Sc": -1.04, "Ga": -0.35}, "cells": [{"contact_face": "(100)", "contact_strains_percent": [6.9, 0.8], "area_angstrom2": 53.6, "formula": "C48Ga30Sc12Si48", "electron_barrier_eV": 0.54, "hole_barrier_eV": 1.68, "interface_energy_J_per_m2": 1.71, "k_mesh": [6, 4, 1], "largest_force_eV_per_angstrom": 0.082, "relaxation_settled": true, "thickest_mixed_layer_angstrom": 0.0, "contact_atoms": 42, "contact_atoms_over_3.6_angstrom_from_the_semiconductors": 30, "structure_from_the_learned_potential": {"lattice_angstrom": [[-6.157, 0.0, 0.0], [-3.079, -8.707, 0.0], [-1.534, -3.633, 32.774]], "species": ["Ga", "Ga", "Ga", "Ga", "Ga", "Ga", "Sc", "Ga", "Sc", "Ga", "Sc", "Ga", "C", "C", "C", "Si", "Si", "C", "Si", "Si", "Si", "C", "C", "Si", "Si", "Si", "C", "C", "Si", "C", "Si", "C", "Si", "C", "Si", "C", "Si", "C", "Si", "C", "Si", "C", "Si", "C", "Si", "C", "Si", "C", "Si", "C", "Si", "C", "Si", "C", "Si", "C", "Si", "C", "Si", "C", "Si", "C", "Si", "C", "Si", "C", "Si", "C", "Si", "C", "Si", "C", "Si", "C", "Si", "C", "Si", "C", "Si", "C", "Si", "C", "Si", "C", "Si", "C", "Si", "C", "Si", "C", "Si", "C", "C", "C", "Si", "Si", "Si", "C", "C", "Si", "Si", "Si", "C", "Si", "Si", "C", "C", "C", "Ga", "Sc", "Ga", "Sc", "Ga", "Sc", "Ga", "Ga", "Ga", "Ga", "Ga", "Ga", "Ga", "Ga", "Ga", "Sc", "Sc", "Sc", "Ga", "Ga", "Ga", "Ga", "Ga", "Ga", "Ga", "Ga", "Ga", "Sc", "Sc", "Sc"], "cartesian_positions_angstrom": [[-4.689, -7.575, -12.61], [-7.63, -7.578, -12.605], [-7.789, -4.534, -12.329], [-4.522, -4.529, -12.325], [-1.529, -1.705, -12.288], [-4.631, -1.707, -12.289], [-3.082, -6.351, -10.713], [-6.155, -6.017, -10.58], [-3.076, -0.051, -10.44], [-6.16, -0.326, -10.363], [-6.157, -3.266, -10.349], [-3.08, -3.694, -9.933], [-3.08, -5.42, -8.532], [-6.156, -1.277, -8.53], [-6.159, -5.312, -8.474], [-7.652, -6.435, -8.431], [-4.665, -6.436, -8.432], [-3.077, -1.032, -8.439], [-1.642, -2.182, -8.392], [-4.513, -2.18, -8.391], [-6.158, -0.038, -7.007], [-7.708, -7.624, -6.965], [-4.608, -7.624, -6.965], [-6.157, -8.691, -6.944], [-3.079, -4.381, -6.92], [-6.157, -4.308, -6.926], [-1.563, -3.278, -6.877], [-4.594, -3.279, -6.878], [-7.699, -6.539, -5.392], [-6.157, -1.08, -5.416], [-4.615, -6.539, -5.392], [-3.079, -1.067, -5.385], [-4.61, -2.164, -5.372], [-6.157, -5.449, -5.406], [-1.547, -2.164, -5.372], [-3.079, -5.462, -5.387], [-6.157, -4.354, -3.848], [-7.696, -7.619, -3.848], [-3.079, -4.354, -3.848], [-4.618, -7.619, -3.848], [-3.079, 0.0, -3.848], [-4.618, -3.265, -3.848], [0.0, 0.0, -3.848], [-1.539, -3.265, -3.848], [-4.618, -2.177, -2.309], [-6.157, -5.442, -2.309], [-1.539, -2.177, -2.309], [-3.079, -5.442, -2.309], [-4.618, -6.531, -2.309], [-3.079, -1.088, -2.309], [-7.696, -6.531, -2.309], [-6.157, -1.088, -2.309], [-3.079, 0.0, -0.77], [-4.618, -3.265, -0.77], [0.0, 0.0, -0.77], [-1.539, -3.265, -0.77], [-3.079, -4.354, -0.77], [-4.618, -7.619, -0.77], [-6.157, -4.354, -0.77], [-7.696, -7.619, -0.77], [-4.618, -6.531, 0.77], [-3.079, -1.088, 0.77], [-7.696, -6.531, 0.77], [-6.157, -1.088, 0.77], [-1.539, -2.177, 0.77], [-3.079, -5.442, 0.77], [-4.618, -2.177, 0.77], [-6.157, -5.442, 0.77], [-3.079, -4.354, 2.309], [-4.618, -7.619, 2.309], [-6.157, -4.354, 2.309], [-7.696, -7.619, 2.309], [0.0, 0.0, 2.309], [-1.539, -3.265, 2.309], [-3.079, 0.0, 2.309], [-4.618, -3.265, 2.309], [-1.539, -2.177, 3.848], [-3.079, -5.442, 3.848], [-4.618, -2.177, 3.848], [-6.157, -5.442, 3.848], [-7.696, -6.531, 3.848], [-6.157, -1.088, 3.848], [-4.618, -6.531, 3.848], [-3.079, -1.088, 3.848], [0.009, 0.012, 5.373], [-1.54, -3.273, 5.405], [-3.087, 0.012, 5.373], [-4.618, -3.285, 5.386], [-6.154, -4.362, 5.392], [-7.696, -7.598, 5.383], [-3.082, -4.363, 5.392], [-4.618, -7.612, 5.415], [-6.133, -1.103, 6.877], [-3.102, -1.103, 6.878], [-1.539, -2.132, 6.927], [-4.618, -2.205, 6.921], [-7.697, -6.515, 6.942], [-6.147, -5.448, 6.962], [-3.09, -5.449, 6.963], [-4.619, -6.571, 7.008], [-9.131, -8.715, 8.39], [-6.262, -8.715, 8.392], [-7.697, -7.565, 8.434], [-6.202, -4.262, 8.429], [-3.033, -4.264, 8.431], [-1.54, -3.14, 8.473], [-4.618, -7.812, 8.53], [-4.618, -3.25, 8.531], [-4.61, -1.522, 9.938], [-1.536, -1.089, 10.349], [-4.607, -6.864, 10.365], [-7.686, -6.584, 10.435], [-1.53, -3.84, 10.577], [-4.616, -4.182, 10.713], [-3.088, -8.234, 12.282], [-6.146, -8.236, 12.288], [-3.168, -2.366, 12.325], [-6.055, -2.358, 12.326], [-2.998, -5.392, 12.606], [-6.226, -5.396, 12.606], [-1.535, -3.914, 14.432], [-4.613, -1.021, 14.383], [-4.614, -6.87, 14.354], [-4.614, -3.905, 14.405], [-1.536, -1.032, 14.338], [-7.694, -6.9, 14.449], [-6.207, -5.368, 16.397], [-3.058, -2.468, 16.371], [-3.114, -8.282, 16.387], [-6.168, -2.467, 16.373], [-6.113, -8.278, 16.39], [-3.02, -5.366, 16.4], [-1.536, -3.976, 18.424], [-4.614, -1.013, 18.334], [-4.613, -6.82, 18.396], [-4.615, -3.992, 18.317], [-1.535, -0.99, 18.385], [-7.693, -6.856, 18.42]]}, "structure_relaxed_in_r2scan": {"lattice_angstrom": [[-6.157, 0.0, 0.0], [-3.079, -8.707, 0.0], [-1.532, -3.596, 32.749]], "species": ["Ga", "Ga", "Ga", "Ga", "Ga", "Ga", "Sc", "Ga", "Sc", "Ga", "Sc", "Ga", "C", "C", "C", "Si", "Si", "C", "Si", "Si", "Si", "C", "C", "Si", "Si", "Si", "C", "C", "Si", "C", "Si", "C", "Si", "C", "Si", "C", "Si", "C", "Si", "C", "Si", "C", "Si", "C", "Si", "C", "Si", "C", "Si", "C", "Si", "C", "Si", "C", "Si", "C", "Si", "C", "Si", "C", "Si", "C", "Si", "C", "Si", "C", "Si", "C", "Si", "C", "Si", "C", "Si", "C", "Si", "C", "Si", "C", "Si", "C", "Si", "C", "Si", "C", "Si", "C", "Si", "C", "Si", "C", "Si", "C", "C", "C", "Si", "Si", "Si", "C", "C", "Si", "Si", "Si", "C", "Si", "Si", "C", "C", "C", "Ga", "Sc", "Ga", "Sc", "Ga", "Sc", "Ga", "Ga", "Ga", "Ga", "Ga", "Ga", "Ga", "Ga", "Ga", "Sc", "Sc", "Sc", "Ga", "Ga", "Ga", "Ga", "Ga", "Ga", "Ga", "Ga", "Ga", "Sc", "Sc", "Sc"], "cartesian_positions_angstrom": [[-4.657, -7.599, -12.613], [-7.652, -7.601, -12.598], [-7.776, -4.57, -12.325], [-4.532, -4.552, -12.309], [-1.6, -1.713, -12.281], [-4.587, -1.714, -12.301], [-3.084, -6.389, -10.683], [-6.152, -5.987, -10.558], [-3.079, -0.016, -10.419], [-6.172, -0.354, -10.412], [-6.16, -3.222, -10.355], [-3.083, -3.726, -9.915], [-3.079, -5.414, -8.533], [-6.157, -1.31, -8.568], [-6.159, -5.297, -8.463], [-7.646, -6.447, -8.452], [-4.67, -6.443, -8.448], [-3.078, -1.026, -8.429], [-1.659, -2.197, -8.397], [-4.5, -2.194, -8.398], [-6.159, -0.043, -7.02], [-7.711, -7.623, -6.966], [-4.606, -7.622, -6.966], [-6.158, -8.684, -6.938], [-3.079, -4.379, -6.918], [-6.158, -4.298, -6.918], [-1.566, -3.273, -6.867], [-4.593, -3.272, -6.869], [-7.703, -6.542, -5.398], [-6.158, -1.081, -5.42], [-4.612, -6.541, -5.398], [-3.079, -1.063, -5.38], [-4.608, -2.164, -5.373], [-6.157, -5.45, -5.403], [-1.55, -2.164, -5.372], [-3.079, -5.46, -5.386], [-6.157, -4.354, -3.848], [-7.696, -7.619, -3.848], [-3.079, -4.354, -3.848], [-4.618, -7.619, -3.848], [-3.079, 0.0, -3.848], [-4.618, -3.265, -3.848], [0.0, 0.0, -3.848], [-1.539, -3.265, -3.848], [-4.618, -2.177, -2.309], [-6.157, -5.442, -2.309], [-1.539, -2.177, -2.309], [-3.079, -5.442, -2.309], [-4.618, -6.531, -2.309], [-3.079, -1.088, -2.309], [-7.696, -6.531, -2.309], [-6.157, -1.088, -2.309], [-3.079, 0.0, -0.77], [-4.618, -3.265, -0.77], [0.0, 0.0, -0.77], [-1.539, -3.265, -0.77], [-3.079, -4.354, -0.77], [-4.618, -7.619, -0.77], [-6.157, -4.354, -0.77], [-7.696, -7.619, -0.77], [-4.618, -6.531, 0.77], [-3.079, -1.088, 0.77], [-7.696, -6.531, 0.77], [-6.157, -1.088, 0.77], [-1.539, -2.177, 0.77], [-3.079, -5.442, 0.77], [-4.618, -2.177, 0.77], [-6.157, -5.442, 0.77], [-3.079, -4.354, 2.309], [-4.618, -7.619, 2.309], [-6.157, -4.354, 2.309], [-7.696, -7.619, 2.309], [0.0, 0.0, 2.309], [-1.539, -3.265, 2.309], [-3.079, 0.0, 2.309], [-4.618, -3.265, 2.309], [-1.539, -2.177, 3.848], [-3.079, -5.442, 3.848], [-4.618, -2.177, 3.848], [-6.157, -5.442, 3.848], [-7.696, -6.531, 3.848], [-6.157, -1.088, 3.848], [-4.618, -6.531, 3.848], [-3.079, -1.088, 3.848], [0.011, 0.012, 5.374], [-1.538, -3.274, 5.403], [-3.088, 0.012, 5.373], [-4.617, -3.284, 5.386], [-6.15, -4.365, 5.398], [-7.696, -7.595, 5.38], [-3.084, -4.365, 5.398], [-4.617, -7.612, 5.421], [-6.129, -1.097, 6.868], [-3.103, -1.097, 6.868], [-1.538, -2.122, 6.918], [-4.616, -2.205, 6.918], [-7.695, -6.509, 6.94], [-6.144, -5.448, 6.968], [-3.09, -5.447, 6.967], [-4.616, -6.575, 7.021], [-9.111, -8.728, 8.399], [-6.273, -8.728, 8.399], [-7.692, -7.558, 8.432], [-6.211, -4.265, 8.446], [-3.028, -4.272, 8.452], [-1.541, -3.122, 8.463], [-4.61, -7.844, 8.571], [-4.618, -3.243, 8.534], [-4.612, -1.55, 9.918], [-1.535, -1.053, 10.346], [-4.632, -6.891, 10.413], [-7.676, -6.566, 10.433], [-1.533, -3.821, 10.56], [-4.629, -4.211, 10.686], [-3.048, -8.246, 12.297], [-6.187, -8.239, 12.3], [-3.153, -2.387, 12.333], [-6.069, -2.376, 12.31], [-3.022, -5.401, 12.581], [-6.213, -5.394, 12.628], [-1.548, -3.94, 14.413], [-4.612, -1.003, 14.376], [-4.611, -6.867, 14.32], [-4.608, -3.876, 14.404], [-1.535, -1.034, 14.328], [-7.708, -6.898, 14.469], [-6.187, -5.39, 16.401], [-3.048, -2.473, 16.336], [-3.1, -8.265, 16.39], [-6.199, -2.483, 16.335], [-6.141, -8.279, 16.383], [-3.048, -5.394, 16.401], [-1.539, -3.961, 18.415], [-4.608, -1.035, 18.336], [-4.615, -6.788, 18.387], [-4.617, -3.973, 18.269], [-1.53, -0.954, 18.341], [-7.689, -6.847, 18.424]]}}, {"contact_face": "(110)", "contact_strains_percent": [6.9, 6.9], "area_angstrom2": 53.6, "formula": "C56Ga26Sc10Si56", "electron_barrier_eV": 0.73, "hole_barrier_eV": 1.49, "interface_energy_J_per_m2": 1.9, "k_mesh": [4, 4, 1], "largest_force_eV_per_angstrom": 0.051, "relaxation_settled": true, "thickest_mixed_layer_angstrom": 0.0, "contact_atoms": 36, "contact_atoms_over_3.6_angstrom_from_the_semiconductors": 20, "structure_from_the_learned_potential": {"lattice_angstrom": [[6.157, 4.354, 0.0], [-6.157, 4.354, 0.0], [-1.556, 2.145, 34.582]], "species": ["Ga", "Ga", "Sc", "Sc", "Ga", "Ga", "Ga", "Ga", "Sc", "Sc", "Ga", "Ga", "Si", "Si", "Si", "Si", "C", "C", "C", "C", "Si", "Si", "C", "C", "C", "C", "Si", "Si", "Si", "C", "Si", "C", "Si", "C", "Si", "C", "Si", "C", "Si", "C", "Si", "C", "Si", "C", "Si", "C", "Si", "C", "Si", "C", "Si", "C", "Si", "C", "Si", "C", "Si", "C", "Si", "C", "Si", "C", "Si", "C", "Si", "C", "Si", "C", "Si", "C", "Si", "C", "Si", "C", "Si", "C", "Si", "C", "Si", "C", "Si", "C", "Si", "C", "Si", "C", "Si", "C", "Si", "C", "Si", "C", "Si", "Si", "Si", "Si", "C", "C", "C", "C", "C", "C", "C", "C", "Si", "Si", "Si", "Si", "Si", "Si", "C", "C", "C", "C", "Si", "Si", "C", "C", "Si", "Si", "Si", "Si", "C", "C", "Ga", "Ga", "Sc", "Sc", "Ga", "Ga", "Ga", "Ga", "Sc", "Sc", "Ga", "Ga", "Ga", "Ga", "Ga", "Ga", "Sc", "Sc", "Ga", "Ga", "Ga", "Ga", "Ga", "Ga"], "cartesian_positions_angstrom": [[3.092, 4.615, -13.016], [-3.065, 4.615, -13.016], [0.006, 0.052, -12.9], [0.006, 4.405, -12.9], [-1.519, 6.645, -11.497], [1.557, 2.298, -11.513], [1.557, 6.651, -11.511], [-1.518, 2.29, -11.494], [3.09, 4.513, -10.264], [-3.067, 4.516, -10.264], [0.016, 0.16, -10.082], [0.014, 4.514, -10.082], [1.547, 2.214, -8.47], [1.547, 6.568, -8.47], [-1.548, 2.216, -8.471], [-1.548, 6.569, -8.47], [3.078, 3.253, -8.452], [-3.08, 3.253, -8.453], [0.0, 7.622, -8.458], [0.0, 3.268, -8.458], [3.078, 4.345, -6.942], [-3.079, 4.345, -6.943], [1.536, 1.079, -6.937], [-1.537, 5.433, -6.938], [-1.538, 1.08, -6.939], [1.537, 5.434, -6.938], [-0.001, 0.001, -6.928], [-0.0, 4.354, -6.928], [1.541, 6.533, -5.392], [-0.0, 3.264, -5.388], [-1.541, 6.533, -5.392], [-3.079, 3.27, -5.385], [-1.542, 2.18, -5.392], [3.078, 3.27, -5.385], [1.541, 2.179, -5.392], [-0.0, 7.618, -5.388], [-3.079, 4.354, -3.848], [1.539, 5.442, -3.848], [0.0, 0.0, -3.848], [-1.539, 5.442, -3.848], [0.0, 4.354, -3.848], [-1.539, 1.088, -3.848], [3.079, 4.354, -3.848], [1.539, 1.088, -3.848], [-1.539, 6.531, -2.309], [-3.079, 3.265, -2.309], [1.539, 2.177, -2.309], [0.0, 7.619, -2.309], [1.539, 6.531, -2.309], [0.0, 3.265, -2.309], [-1.539, 2.177, -2.309], [3.079, 3.265, -2.309], [-6.157, 4.354, -0.77], [-1.539, 5.442, -0.77], [3.079, 4.354, -0.77], [1.539, 1.088, -0.77], [-3.079, 4.354, -0.77], [1.539, 5.442, -0.77], [0.0, 4.354, -0.77], [-1.539, 1.088, -0.77], [1.539, 2.177, 0.77], [0.0, 7.619, 0.77], [-1.539, 2.177, 0.77], [3.079, 3.265, 0.77], [-1.539, 6.531, 0.77], [-3.079, 3.265, 0.77], [1.539, 6.531, 0.77], [0.0, 3.265, 0.77], [3.079, 4.354, 2.309], [1.539, 1.088, 2.309], [0.0, 4.354, 2.309], [-1.539, 1.088, 2.309], [-6.157, 4.354, 2.309], [-1.539, 5.442, 2.309], [-3.079, 4.354, 2.309], [1.539, 5.442, 2.309], [-1.539, 2.177, 3.848], [3.079, 3.265, 3.848], [1.539, 6.531, 3.848], [0.0, 3.265, 3.848], [1.539, 2.177, 3.848], [0.0, 7.619, 3.848], [-1.539, 6.531, 3.848], [-3.079, 3.265, 3.848], [-0.0, 4.354, 5.392], [-1.539, 1.088, 5.388], [-3.078, 4.355, 5.39], [1.539, 5.442, 5.387], [3.078, 4.354, 5.391], [-4.618, 5.442, 5.388], [0.0, -0.001, 5.391], [-1.539, 5.444, 5.389], [-1.539, 6.53, 6.933], [-1.54, 2.175, 6.932], [1.54, 2.176, 6.93], [1.54, 6.53, 6.93], [-3.079, 3.264, 6.931], [0.0, 7.618, 6.933], [3.078, 3.264, 6.932], [-0.0, 3.263, 6.932], [-1.539, 5.438, 8.471], [1.538, 5.443, 8.465], [-1.54, 1.084, 8.471], [1.541, 1.09, 8.466], [-3.08, 4.353, 8.475], [0.002, 0.001, 8.476], [0.001, 4.353, 8.476], [3.076, 4.354, 8.476], [-1.539, 6.527, 10.012], [-1.54, 2.173, 10.012], [-0.003, 7.607, 10.021], [-3.077, 3.252, 10.021], [3.081, 3.253, 10.022], [-0.003, 3.253, 10.023], [1.538, 6.519, 10.022], [1.539, 2.165, 10.024], [-1.539, 1.084, 11.539], [-1.539, 5.436, 11.54], [3.069, 4.388, 11.553], [-3.088, 4.386, 11.551], [0.009, 0.032, 11.552], [0.011, 4.387, 11.554], [-4.618, 5.422, 11.529], [1.54, 5.425, 11.529], [-1.542, 2.316, 13.171], [-1.537, 6.669, 13.171], [1.537, 6.675, 13.347], [1.537, 2.311, 13.35], [3.08, 4.444, 14.578], [-0.001, 4.447, 14.578], [-3.076, 4.444, 14.584], [-0.003, 0.094, 14.585], [-1.546, 2.202, 15.983], [-1.545, 6.555, 15.983], [1.539, 6.764, 16.098], [1.539, 2.416, 16.098], [-0.032, 0.063, 17.444], [-0.031, 4.418, 17.443], [3.102, 4.42, 17.445], [-3.054, 4.42, 17.446], [1.532, 6.588, 18.831], [1.532, 2.232, 18.831], [-1.542, 2.32, 18.834], [-1.542, 6.673, 18.834], [3.1, 4.414, 20.221], [-3.057, 4.414, 20.222], [-0.025, 4.418, 20.222], [-0.026, 0.064, 20.224]]}, "structure_relaxed_in_r2scan": {"lattice_angstrom": [[6.157, 4.354, 0.0], [-6.157, 4.354, 0.0], [-1.551, 2.202, 34.538]], "species": ["Ga", "Ga", "Sc", "Sc", "Ga", "Ga", "Ga", "Ga", "Sc", "Sc", "Ga", "Ga", "Si", "Si", "Si", "Si", "C", "C", "C", "C", "Si", "Si", "C", "C", "C", "C", "Si", "Si", "Si", "C", "Si", "C", "Si", "C", "Si", "C", "Si", "C", "Si", "C", "Si", "C", "Si", "C", "Si", "C", "Si", "C", "Si", "C", "Si", "C", "Si", "C", "Si", "C", "Si", "C", "Si", "C", "Si", "C", "Si", "C", "Si", "C", "Si", "C", "Si", "C", "Si", "C", "Si", "C", "Si", "C", "Si", "C", "Si", "C", "Si", "C", "Si", "C", "Si", "C", "Si", "C", "Si", "C", "Si", "C", "Si", "Si", "Si", "Si", "C", "C", "C", "C", "C", "C", "C", "C", "Si", "Si", "Si", "Si", "Si", "Si", "C", "C", "C", "C", "Si", "Si", "C", "C", "Si", "Si", "Si", "Si", "C", "C", "Ga", "Ga", "Sc", "Sc", "Ga", "Ga", "Ga", "Ga", "Sc", "Sc", "Ga", "Ga", "Ga", "Ga", "Ga", "Ga", "Sc", "Sc", "Ga", "Ga", "Ga", "Ga", "Ga", "Ga"], "cartesian_positions_angstrom": [[3.089, 4.532, -12.996], [-3.068, 4.533, -12.996], [0.008, 0.018, -12.887], [0.009, 4.372, -12.887], [-1.53, 6.648, -11.51], [1.555, 2.299, -11.516], [1.555, 6.653, -11.516], [-1.53, 2.294, -11.51], [3.088, 4.536, -10.24], [-3.069, 4.536, -10.24], [0.012, 0.113, -10.102], [0.012, 4.467, -10.102], [1.55, 2.216, -8.471], [1.55, 6.57, -8.471], [-1.548, 2.217, -8.473], [-1.548, 6.571, -8.473], [3.079, 3.258, -8.448], [-3.078, 3.257, -8.448], [0.001, 7.625, -8.452], [0.001, 3.271, -8.452], [3.079, 4.35, -6.938], [-3.078, 4.35, -6.938], [1.534, 1.083, -6.936], [-1.532, 5.437, -6.937], [-1.532, 1.083, -6.937], [1.534, 5.437, -6.936], [0.001, 0.003, -6.923], [0.001, 4.357, -6.923], [1.54, 6.535, -5.391], [0.0, 3.266, -5.386], [-1.539, 6.535, -5.391], [-3.078, 3.269, -5.386], [-1.539, 2.181, -5.391], [3.079, 3.269, -5.386], [1.54, 2.181, -5.391], [0.0, 7.619, -5.386], [-3.079, 4.354, -3.848], [1.539, 5.442, -3.848], [0.0, 0.0, -3.848], [-1.539, 5.442, -3.848], [0.0, 4.354, -3.848], [-1.539, 1.088, -3.848], [3.079, 4.354, -3.848], [1.539, 1.088, -3.848], [-1.539, 6.531, -2.309], [-3.079, 3.265, -2.309], [1.539, 2.177, -2.309], [0.0, 7.619, -2.309], [1.539, 6.531, -2.309], [0.0, 3.265, -2.309], [-1.539, 2.177, -2.309], [3.079, 3.265, -2.309], [-6.157, 4.354, -0.77], [-1.539, 5.442, -0.77], [3.079, 4.354, -0.77], [1.539, 1.088, -0.77], [-3.079, 4.354, -0.77], [1.539, 5.442, -0.77], [0.0, 4.354, -0.77], [-1.539, 1.088, -0.77], [1.539, 2.177, 0.77], [0.0, 7.619, 0.77], [-1.539, 2.177, 0.77], [3.079, 3.265, 0.77], [-1.539, 6.531, 0.77], [-3.079, 3.265, 0.77], [1.539, 6.531, 0.77], [0.0, 3.265, 0.77], [3.079, 4.354, 2.309], [1.539, 1.088, 2.309], [0.0, 4.354, 2.309], [-1.539, 1.088, 2.309], [-6.157, 4.354, 2.309], [-1.539, 5.442, 2.309], [-3.079, 4.354, 2.309], [1.539, 5.442, 2.309], [-1.539, 2.177, 3.848], [3.079, 3.265, 3.848], [1.539, 6.531, 3.848], [0.0, 3.265, 3.848], [1.539, 2.177, 3.848], [0.0, 7.619, 3.848], [-1.539, 6.531, 3.848], [-3.079, 3.265, 3.848], [0.001, 4.354, 5.39], [-1.54, 1.089, 5.389], [-3.079, 4.354, 5.39], [1.54, 5.443, 5.388], [3.078, 4.354, 5.39], [-4.618, 5.443, 5.388], [0.0, 0.001, 5.39], [-1.539, 5.443, 5.389], [-1.539, 6.532, 6.93], [-1.539, 2.178, 6.93], [1.539, 2.176, 6.93], [1.54, 6.53, 6.93], [-3.079, 3.266, 6.932], [0.001, 7.62, 6.932], [3.078, 3.265, 6.933], [0.001, 3.266, 6.932], [-1.539, 5.443, 8.469], [1.54, 5.445, 8.468], [-1.539, 1.09, 8.469], [1.539, 1.091, 8.468], [-3.079, 4.358, 8.474], [0.0, 0.004, 8.474], [0.0, 4.358, 8.474], [3.079, 4.358, 8.474], [-1.539, 6.533, 10.007], [-1.539, 2.18, 10.007], [-0.005, 7.613, 10.02], [-3.072, 3.259, 10.019], [3.085, 3.259, 10.019], [-0.005, 3.259, 10.019], [1.54, 6.526, 10.021], [1.54, 2.172, 10.02], [-1.539, 1.092, 11.536], [-1.539, 5.446, 11.536], [3.07, 4.392, 11.555], [-3.088, 4.391, 11.556], [0.01, 0.038, 11.556], [0.01, 4.392, 11.555], [-4.617, 5.433, 11.532], [1.54, 5.432, 11.531], [-1.544, 2.289, 13.185], [-1.544, 6.642, 13.186], [1.535, 6.711, 13.324], [1.535, 2.363, 13.321], [3.074, 4.472, 14.601], [-0.0, 4.472, 14.602], [-3.085, 4.473, 14.602], [0.001, 0.118, 14.602], [-1.542, 2.2, 15.973], [-1.54, 6.554, 15.973], [1.537, 6.716, 16.081], [1.537, 2.358, 16.08], [-0.017, 0.048, 17.429], [-0.017, 4.401, 17.429], [3.091, 4.4, 17.43], [-3.067, 4.402, 17.43], [1.537, 6.558, 18.812], [1.537, 2.205, 18.812], [-1.542, 2.229, 18.814], [-1.542, 6.582, 18.814], [3.088, 4.41, 20.2], [-3.068, 4.41, 20.199], [-0.015, 4.41, 20.199], [-0.016, 0.057, 20.199]]}}], "notes_on_the_results": {"notes": ["the search could add or remove atoms at the chemical potentials given, as if from a reservoir, and the interface energy includes what that gained; had the two crystals been their only source, with pure elements left over, the same cells would give 2.06 J/m², or less if those elements reacted in turn"]}, "run_times": ["structure search with the learned potential PET-MAD, 2 runs (138 to 148 atoms): 867 to 936 s each on 16 vCPUs (AMD EPYC).", "r²SCAN relaxation in our DFT code, 2 runs (138 to 148 atoms): 74 to 91 s each on 16 vCPUs (AMD EPYC).", "r²SCAN single point in our DFT code (138 atoms): 437 s on 16 vCPUs (AMD EPYC).", "r²SCAN single point in our DFT code (148 atoms): 109 s on 16 vCPUs (AMD EPYC)."]}